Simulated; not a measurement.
{"formula": "Fe2RhO6", "space_group": "P4_2/mnm", "property": "orbital make-up of the electronic states", "method": {"name": "r²SCAN+U (U = 2.5 eV on Fe), with Löwdin's projections of the states", "program": "our DFT code", "known_error": "In our tests on eleven compounds of Cr to Ni, VASP's U, which acts on other orbitals than our DFT code's, gave the d states 1 to 9 points more of the valence edge, in one made the lowest empty state another band's, and moved the d states' centre up by up to 0.4 eV and the anion's p down by up to 0.6 in the five where those were compared, while another choice of orbitals often changes a share by 10 to 60% of itself."}, "notes": ["Our DFT code projects the states on free atoms' orbitals, made orthogonal by Löwdin's method, and our own script averages over energy, so counts and shares are approximate.", "A shell's centre is the mean energy of the middle 80% of its filled states, over all its element's atoms, and its marks are the means around their 10% and 90% points. Its count includes its share of the bonds, so a formally empty shell has one too.", "What a shell has below the lowest energy that is counted, as in the 2s bands of N, O and F, is left out, so its count can be short.", "Energies are from the Fermi level, and states are counted down to −12 eV. A shell may have gaps between its marks, so its centre is a mean and needn't be a level. Weight in a distant band can pull a mark far out, and the centre too.", "The U lowers the filled states of the shell that it acts on and raises the empty ones, so these figures depend on its size.", "Densities of states are of both spins, and are converged to about 5%, except beside narrow peaks and in dips. Those at the Fermi level are averaged over about 0.1 eV, so beside a steep edge they take in its tail.", "The rest of the states lies in shells that aren't named, such as most elements' outer s, or in no orbital, as between the atoms. Most metals' empty p shells aren't projected on, so their neighbours' counts and shares take in part of that weight.", "The remaining notes are on the crystal's structure and ground state.", "r²SCAN+U can choose the wrong magnetic order, or give one to a crystal that really has none."], "caution": "The crystal's structure or ground state is in some doubt; see the notes after the results.", "values": {"filled_shells": {"Fe 3d": {"electrons_per_atom": 5.6, "centre_eV": -6.29, "lower_mark_eV": -7.9, "upper_mark_eV": -2.5}, "Rh 4d": {"electrons_per_atom": 6.7, "centre_eV": -4.21, "lower_mark_eV": -7.1, "upper_mark_eV": -0.9}, "O 2p": {"electrons_per_atom": 4.9, "centre_eV": -3.53, "lower_mark_eV": -6.9, "upper_mark_eV": -1.0}}, "states_at_the_fermi_level_per_eV_per_atom": 0.19, "mean_states_per_eV_per_atom_in_ranges_from_the_fermi_level": {"−1.5 to 0 eV": 0.57, "−0.3 to 0 eV": 0.27, "0 to 0.3 eV": 0.23, "0 to 1.5 eV": 0.28}, "shares_at_the_fermi_level_percent": {"O 2p": 62, "Rh 4d": 20, "Fe 3d": 14, "the rest": 4}, "states_at_the_fermi_level_per_eV_per_atom_of_its_element": {"Fe 3d": 0.12, "Rh 4d": 0.36, "O 2p": 0.18}}, "structure": {"cell": {"a": 4.478, "c": 9.114}, "sites": [["Fe", "4e", 0, 0, 0.3342], ["Rh", "2a", 0, 0, 0], ["O", "4f", 0.2998, 0.2998, 0], ["O", "8j", 0.3041, 0.3041, 0.3328]], "relaxed_in": "r²SCAN+U (U = 2.5 eV on Fe)", "starting_structure": "a calculated one from the Alexandria database"}, "ground_state": {"method": "r²SCAN+U", "program": "our DFT code", "energy_above_hull_meV_per_atom": 108, "magnetic_order": "ferrimagnetic"}, "notes_on_the_results": {"notes": ["Within 1.5 eV of the Fermi level the density of states, per eV and atom and averaged over about 0.1 eV, is highest (0.85) at −1.40 eV. Within 1.5 eV of the Fermi level it is lowest (0.018) at +1.05 eV.", "The remaining notes are on the crystal's structure and ground state.", "The electrons with a U may settle in several states, and this is the lowest that a search found in this cell.", "The crystal comes out as a metal with its U, which suits insulators: a U favours moments, and an order of charges or orbitals that would open a gap can be missed.", "The ground state leaves out spin–orbit coupling, which is strong on Rh, and can change or remove the moments, and with them the order and any gap."]}, "run_times": {"this_property": ["Our DFT code, r²SCAN+U single point with density of states (18 atoms, 256 k-points, 1,800-point k-mesh for the density of states, spin-polarised): 54 s on 16 vCPUs (AMD EPYC)."]}}